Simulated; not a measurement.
{"formula": "CaNiO3", "space_group": "I4/mcm", "property": "orbital make-up of the electronic states", "method": {"name": "r²SCAN+U (U = 2.4 eV on Ni), with Löwdin's projections of the states", "program": "our DFT code", "known_error": "In our tests on eleven compounds of Cr to Ni, VASP's U, which acts on other orbitals than our DFT code's, gave the d states 1 to 9 points more of the valence edge, in one made the lowest empty state another band's, and moved the d states' centre up by up to 0.4 eV and the anion's p down by up to 0.6 in the five where those were compared, while another choice of orbitals often changes a share by 10 to 60% of itself."}, "notes": ["Our DFT code projects the states on free atoms' orbitals, made orthogonal by Löwdin's method, and our own script averages over energy, so counts and shares are approximate.", "A shell's centre is the mean energy of the middle 80% of its filled states, over all its element's atoms, and its marks are the means around their 10% and 90% points. Its count includes its share of the bonds, so a formally empty shell has one too.", "What a shell has below the lowest energy that is counted, as in the 2s bands of N, O and F, is left out, so its count can be short.", "Energies are from the Fermi level, and states are counted down to −12 eV. A shell may have gaps between its marks, so its centre is a mean and needn't be a level. Weight in a distant band can pull a mark far out, and the centre too.", "The U lowers the filled states of the shell that it acts on and raises the empty ones, so these figures depend on its size.", "Densities of states are of both spins, and are converged to about 5%, except beside narrow peaks and in dips. Those at the Fermi level are averaged over about 0.1 eV, so beside a steep edge they take in its tail.", "The rest of the states lies in shells that aren't named, such as most elements' outer s, or in no orbital, as between the atoms. Most metals' empty p shells aren't projected on, so their neighbours' counts and shares take in part of that weight.", "The empty d shell of Ca is projected on for the shares, and not for the counts.", "The d shell of Ca is wide enough to take in part of the neighbours' states, so its weight at the Fermi level can be too high.", "The remaining notes are on the crystal's structure and ground state.", "r²SCAN+U can choose the wrong magnetic order, or give one to a crystal that really has none."], "caution": "The crystal's structure or ground state is in some doubt; see the notes after the results.", "values": {"filled_shells": {"Ni 3d": {"electrons_per_atom": 8.0, "centre_eV": -3.78, "lower_mark_eV": -5.7, "upper_mark_eV": -1.2}, "O 2p": {"electrons_per_atom": 5.0, "centre_eV": -2.55, "lower_mark_eV": -5.5, "upper_mark_eV": -0.6}}, "states_at_the_fermi_level_per_eV_per_atom": 0.23, "mean_states_per_eV_per_atom_in_ranges_from_the_fermi_level": {"−1.5 to 0 eV": 1.04, "−0.3 to 0 eV": 0.3, "0 to 0.3 eV": 0.22, "0 to 1.5 eV": 0.19}, "shares_at_the_fermi_level_percent": {"O 2p": 81, "Ni 3d": 14, "Ca 3d": 2, "the rest": 3}, "states_at_the_fermi_level_per_eV_per_atom_of_its_element": {"Ca 3d": 0.019, "Ni 3d": 0.16, "O 2p": 0.31}}, "structure": {"cell": {"a": 5.089, "c": 8.03}, "sites": [["Ca", "4b", 0, 0.5, 0.25], ["Ni", "4c", 0, 0, 0], ["O", "4a", 0, 0, 0.25], ["O", "8h", 0.1721, 0.6721, 0]], "relaxed_in": "r²SCAN+U (U = 2.4 eV on Ni)", "starting_structure": "a calculated one from the Alexandria database"}, "ground_state": {"method": "r²SCAN+U", "program": "our DFT code", "energy_above_hull_meV_per_atom": 113, "magnetic_order": "ferrimagnetic"}, "notes_on_the_results": {"notes": ["Within 1.5 eV of the Fermi level the density of states, per eV and atom and averaged over about 0.1 eV, is highest (1.54) at −0.85 eV. It stays above half of that from −1.73 to −0.53 eV, which reaches beyond those 1.5 eV. Within 1.5 eV of the Fermi level it is lowest (0.15) at +0.70 eV.", "The remaining notes are on the crystal's structure and ground state.", "Another structure of this formula, one from our own calculations in space group P6_322, lies 102 meV per atom below the crystal.", "The electrons with a U may settle in several states, and this is the lowest that a search found in this cell.", "The crystal comes out as a metal with its U, which suits insulators: a U favours moments, and an order of charges or orbitals that would open a gap can be missed."]}, "run_times": {"this_property": ["Our DFT code, r²SCAN+U single point with density of states, 2 runs (10 atoms, 9×9×9 k-mesh, 16×16×16 k-mesh for the density of states, spin-polarised): 67 to 69 s each on 16 vCPUs (Intel Xeon).", "Of these, the runs added for the analysis of the shells (methods run: r²SCAN+U) used 18 vCPU-minutes.", "Of these, the runs added for the analysis of the Fermi level (methods run: r²SCAN+U) used 18 vCPU-minutes.", "A calculation may also rest on runs that weren't added for it."]}}